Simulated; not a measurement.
{"formula": "Cs2NaMnF6", "space_group": "I4/mmm", "property": "refractive index and optical absorption", "method": {"name": "r²SCAN+U by independent particles, moved to HSE06's gap, without excitons, local fields, phonons or spin–orbit coupling", "program": "dft", "known_error": "We have no test on magnets, and in our tests on 54 other crystals with direct gaps over 1.2 eV, it missed the refractive index measured below the gap by 3% on average."}, "notes": ["The onsets share the error of HSE06's gap. In our tests on 44 magnetic insulators of 3d metals, HSE06 missed the measured gap, mostly an edge of absorption, by 0.7 eV on average, and was usually too wide.", "Coordinates of k are in the reciprocal axes of the conventional cell.", "The remaining notes are on the crystal's structure and ground state.", "In our tests on five chlorides and bromides, the gap in r²SCAN with a U was up to 1.5 eV too narrow. We have tested no fluoride, whose gap may be several eV too narrow.", "r²SCAN+U can choose the wrong magnetic order, or give one to a crystal that really has none.", "With a U, an order of the d orbitals can distort a crystal far more than it really does."], "caution": "Some of these results are doubtful; see the notes after them.", "values": {"refractive_index_at_long_wavelengths": 1.53, "electronic_permittivity": 2.34, "refractive_index_at_589_nm": 1.54, "refractive_index_at_589_nm_by_polarisation": {"across c": 1.56, "along c": 1.51}, "birefringence_at_long_wavelengths": 0.048, "birefringence_at_589_nm": 0.051, "abbe_number": 63, "onset_of_direct_absorption_at_1_per_μm_eV": 3.64, "onset_above_band_gap_eV": 0.08, "onset_of_direct_absorption_at_10_per_μm_eV": 6.78, "direct_absorption_at_589_nm_per_μm": 0, "efficiency_of_an_ideal_solar_cell_0.5_μm_thick_by_direct_absorption_percent": 0.5}, "structure": {"cell": {"a": 6.114, "c": 8.894}, "sites": [["Cs", "4d", 0, 0.5, 0.25], ["Na", "2a", 0, 0, 0], ["Mn", "2b", 0, 0, 0.5], ["F", "4e", 0, 0, 0.26], ["F", "8h", 0.2824, 0.2824, 0]], "relaxed_in": "r²SCAN+U (U = 1.7 eV on Mn)", "starting_structure": "a calculated one from the Materials Project"}, "ground_state": {"method": "r²SCAN+U", "program": "dft", "energy_above_hull_meV_per_atom": 0, "magnetic_order": "ferromagnetic", "kind_of_order_is_decided_in_this_method": false}, "notes_on_the_results": {"notes": ["Every transition is moved up by 1.82 eV, which makes the least direct gap 3.62 eV, as in HSE06. The band gap in HSE06 is 3.56 eV, and without phonons nothing is absorbed between the two.", "The transition across r²SCAN+U's least direct gap, at the zone-boundary point k = (0.5, 0.5, 0.5), is weak: its Kane energy 2|p|²/m is 0.03 eV, as a mean over polarisations (0.00 across c and 0.10 along c). No transition at that point up to 3.0 eV higher has a mean Kane energy of 1 eV.", "Some polarisation reaches 1 per μm at 3.62 eV, and at 3.70 eV all of them do, a spread of 0.09 eV. By axis, it is first reached at 3.70 eV across c and 3.62 eV along c.", "Up to 11 eV, the mean ε₂, smoothed by 0.1 eV, has 5 peaks, of which the lowest in energy and the most prominent are 0.49 at 6.8 eV, 2.7 at 7.9 eV, 1.4 at 9.4 eV and 1.8 at 10.6 eV.", "The shift exceeds the gap that it corrects, so the strength of the absorption near the edge is uncertain. Where that absorption is strong, the index is uncertain too, even at long wavelengths. In a magnet one shift for all transitions is crude, and those within an ion's own shell, which colour many such crystals, are missing.", "The remaining notes are on the crystal's structure and ground state.", "The crystal's relaxation began in space group Fm-3m with 10 atoms in the primitive cell, and didn't keep that symmetry.", "The magnetic order is undecided, since the lowest states are too close to rank with confidence.", "The gap depends on the order: in r²SCAN+U and on the same k-points, another state, with opposed spins and no net moment, has a gap that is 0.15 eV wider."]}, "run_times": {"this_property": ["HSE06 single point with band energies (10 atoms, 75 k-points, bands at 4 k-points, spin-polarised): 26 s on 16 vCPUs (AMD EPYC).", "r²SCAN+U single point with independent-particle optics (10 atoms, 6×6×6 k-mesh, 84 bands, k·p interpolation between the k-points, spin-polarised): 68 s on 4 vCPUs (AMD EPYC).", "r²SCAN+U single point with independent-particle optics (10 atoms, 6×6×6 k-mesh, 1 k-point for the optics, 21 empty bands, spin-polarised): 38 s on 4 vCPUs (AMD EPYC).", "Together these used 14 vCPU-minutes."]}}